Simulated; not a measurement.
{"subject": "A step of wet etching: the In–P bond of In(OH)₂(H₂O)–PH₂, attacked in water by H₂O₂ with H₃O⁺, as an oxidant, with 3 further water molecules", "context": "The cluster is a free molecule that stands for one site of InP, with no lattice to hold it. A metal starts with at most four neighbours here, fewer than it has in many solids, and so may react far more easily than its film. Its levels include its uptake of water, which is taken to be fast, so they aren't like for like with a nonmetal's. It can take up only the case's own few waters, which it shares with any second metal, so it may still have too few. The etchant is met in acid peroxide baths. Clusters and etchants are crossed systematically, so this needn't be a workable etch, and one step's rate isn't a film's etch rate.", "cluster_smiles": "[OH][In:1]([OH])(<-[OH2])[PH2:2]", "etchant_smiles": "[OH:3][OH:4].[OH3+]", "numbered_atoms": "1 is the centre, 2 leaves it, and 3 or an atom like it attacks, and parts from 4. Protons on N, O, S and halogens are free to move, so the names are of the starting forms.", "total_charge": 1, "method": {"search": "A learned potential (OrbMol-v2), with a correction for the solvent that we fitted to DFT, searched at random for the complexes, intermediates and saddles, with protons passing directly or by way of the other molecules. It kept only paths on which the named etchant breaks the named bond, though a water may bind the centre too, and which leave the cluster's other bonds whole. So an attack by another of the molecules, on another bond or on a capping group may be faster. Most of that search ran on a quicker network that we taught to copy the potential, which then refined the lowest. A second search tried more of the waters on each metal, and other ways of sharing them and their protons, at the minima and saddles of the likelier paths, and a third did so again at those that then seemed to decide the barrier. DFT converged those that seemed clearly lower, and ωB97M-V chose among them. B3LYP-D4 binds each of a metal's ligands about 10 kJ/mol more weakly than ωB97M-V. That, and its liking for H₃O⁺, were then allowed for in choosing those forms, the paths and the side wells. A further search sought only a 1,2-shift, in which the oxidant's O binds one end of the bond, and the other end moves on to it as the oxidant splits. All structures are closed shells, so no path by way of radicals, or of the solid's own electrons and holes, was searched.", "structures_and_vibrations": "B3LYP-D4 in PySCF, in a C-PCM continuum of water with SMD's radii (but at least 2 Å for metals), then converged the lowest candidates, followed each saddle downhill to both its ends by relaxations in short steps, and gave the vibrations, by differences of its forces. Its basis is def2-SVP on H to F, and def2-TZVP on heavier atoms without the main groups' f functions, with diffuse functions on N, chalcogens and halogens. Every structure, vibration and energy here is from DFT or beyond. ", "energies": "Final energies are single points by PySCF, in the def2-TZVPD basis with density fitting, in SMD's continuum of water at 25 °C, with SMD18's radii for Br and I and at least 2 Å for each metal. Elements past Kr have def2's scalar-relativistic core potentials, and there is no other relativity, no spin–orbit coupling and no counterpoise correction. The second continuum is C-PCM, with 1.2 times the van der Waals radii (1.32 Å for H, and at least 2.4 Å for metals) and no surface tensions. The values in a vacuum are on the same structures. There most ions with two or more negative charges don't bind their last electrons, which only the basis holds in. CCSD(T) is a composite estimate of its basis limit in a vacuum, with ωB97M-V's solvation energy added: Hartree–Fock in quadruple zeta, MP2's correlation extrapolated from triple and quadruple zeta (both by PySCF), and Psi4's DLPNO-CCSD(T) less its local MP2 in triple zeta, with its normal cut-offs, but for a tight one on pairs and looser ones on triples. The bases are jun-cc-pV(n+d)Z for H, B to F and Al to Cl, cc-pwCVnZ for the d block, and aug-cc-pwCVnZ less its highest diffuse shell for the heavier p block, with core potentials from Cu on. The d block's outer cores and the heavier p block's d shells are correlated, and other cores are frozen. On 14 small reactions of ours, the local approximation was 0.014 eV (0.6% of their mean size) from canonical CCSD(T) on average, and at most 0.04 eV (3%), and bound every complex a little too weakly.", "charges_and_bond_orders": "Charges, Wiberg's bond orders (both in intrinsic atomic orbitals) and frontier levels are ωB97M-V's in SMD. Atoms are numbered by their lines in that point's own structure, and angles are in degrees.", "free_energies": "A free energy adds to each method's energy the zero-point and thermal terms of a rigid rotor and harmonic oscillator, with Grimme's free-rotor entropy for soft modes, at 1 mol/L. Each state is the lowest arrangement that was found for it, with no symmetry number or entropy of conformers, so values are for one bond. Changes of conformer and of hydrogen bonds, the moves of protons away from an intermediate's centre or within the reactants' and products' complexes, and a metal's uptake of water are all taken to be fast.", "barriers_and_rates": "The barrier is the largest rise in free energy along the path, from the separate reactants, their complex, or any intermediate that is reached before that rise's top. B3LYP-D4, with estimated thermal terms, judges which minima off the path are so reached. But where such a minimum seemed deep enough to raise the barrier, and its way in lay within about 30 kJ/mol of that top, ωB97M-V at 25 °C settles it for all methods. Every method's barrier is along the path that is lowest by ωB97M-V, which needn't be its own lowest. Rates are Eyring's, with no tunnelling or recrossing. The continuum is that of pure water at 25 °C at every temperature, which is a rough stand-in for a hot or concentrated bath, and its own entropy is counted in the energy. Bringing molecules together costs a gas's entropy here, so a barrier from the separate reactants probably grows too fast with temperature, by roughly 15 kJ/mol in 100 K, and these rates give no reliable activation energy."}, "known_errors": "These calculations missed their check against measurements, in every method. On 31 measured rates of molecules in water, ωB97M-V's barriers are 13 kJ/mol (17%) off on average, which is over a hundredfold in rate. It orders 49 of 53 clearly different pairs of molecules' rates rightly, but its differences are about as far off as the measured ones are large. Against 19 etch rates of Si, Ge and their compounds, each taken as one site's barrier, it's 27 kJ/mol (30%) off, and orders only 16 of 21 clear pairs rightly, so it doesn't predict selectivities. Its 22 activation energies are 30 kJ/mol (51%) too low on average. No molecule tested an oxidation, fluoride's attack on Si, or any bond of Si or Ge but Si–O, and nothing tested HfO₂, ZrO₂, a low-k film or any III–V compound but AlN. For metals, ωB97M-V's barriers are 15 kJ/mol (29%) too low on average for eight exchanges on dissolved Al and Ga. Against nine etch rates of metals' oxides they are 44 (54%) too low, and order only 8 of 14 clear pairs rightly. In our oxidations by peroxides, ωB97M-V is on average 14 kJ/mol (about 12% of the barrier) above CCSD(T) at 100 highest saddles whose O–O is over 1.7 Å, by up to 49, but on average level with it at 292 shorter ones. So a barrier with a long O–O is probably too high, and its choice between two mechanisms with unlike O–O lengths is unreliable. The products' complex is the lowest oxidised form that was found, which may lie further steps beyond the last saddle. In our own tests, three new searches in place of the one, with an earlier and less thorough way of following them up, moved 102 barriers by 4 kJ/mol (6%) on average, 13 of them by over 10, and by at most 26. Converging and vibrating the structures again in a triple-zeta basis on every atom moved 21 smaller cases' barriers by 1.2 kJ/mol (1.4%) on average, and by at most 4. The forces leave out the grid's response. Adding it, on a finer grid, moved 34 structures' free energies by 0.3 kJ/mol on average (0.4% of a typical barrier), and by at most 3.", "separate_reactants": {"about": "The zero of every level is the cluster alone at 1 mol/L, and the etchant together with its waters at 1 mol/L, each in the continuum. That leaves out the coming together of H₂O₂ and H₃O⁺ from a dilute bath, whose free energy is +17 kJ/mol by ωB97M-V at 1 mol/L, from three waters round each. Its metal has taken up no more water there, so the other levels include any that it then binds. The etchant's waters are arranged as in a further search, for forms with fewer hydrogen bonds, whose softer vibrations lower the free energy. ", "cluster": {"centre": "In2", "centre's_charge": 1.38, "centre's_neighbours": [{"atoms": "In2–P5", "group": "PH₂, which leaves", "length_ang": 2.504, "bond_order": 0.9, "charge": -0.27}, {"atoms": "In2–O1", "group": "OH", "length_ang": 2.073, "bond_order": 0.56, "charge": -1.01, "hydrogen_bonds_accepted": 0, "angle_from_the_leaving_atom": 126}, {"atoms": "In2–O3", "group": "OH", "length_ang": 2.071, "bond_order": 0.56, "charge": -1.01, "hydrogen_bonds_accepted": 0, "angle_from_the_leaving_atom": 129}, {"atoms": "In2–O4", "group": "OH₂", "length_ang": 2.327, "bond_order": 0.24, "charge": -0.73, "hydrogen_bonds_accepted": 0, "angle_from_the_leaving_atom": 102}], "highest_filled_eV": -9.118, "lowest_empty_eV": 0.24}, "etchant_with_its_waters": {"molecules": "H₂O₂ + H₃O⁺ + 3 H₂O", "highest_filled_eV": -10.837, "imaginary_modes_counted_as_real_per_cm": ["13i"]}}, "mechanism": "oxidation in several steps", "lowest_path_found": [{"point": "the reactants' complex", "molecules": "InH₁₁PO₅⁺ + H₂O₂ + 2 H₂O", "free_energy_at_25_C_kJ_per_mol": {"ωB97M-V": -55.0, "PBE0-D3(BJ)": -49.9, "r²SCAN-D4": -64.1, "LC-ωPBE-D3(BJ)": -47.7, "ωB97M-V in C-PCM": -74.6}, "energy_without_thermal_terms_by_ωB97M-V_kJ_per_mol": -132.8, "centre": "In2", "centre's_charge": 1.35, "centre's_neighbours": [{"atoms": "In2–P5", "group": "PH₂, which leaves", "length_ang": 2.511, "bond_order": 0.92, "charge": -0.26}, {"atoms": "In2–O1", "group": "OH", "length_ang": 2.11, "bond_order": 0.45, "charge": -0.86, "hydrogen_bonds_accepted": 2, "angle_from_the_leaving_atom": 174}, {"atoms": "In2–O3", "group": "OH₂", "length_ang": 2.313, "bond_order": 0.26, "charge": -0.74, "hydrogen_bonds_accepted": 0, "angle_from_the_leaving_atom": 100}, {"atoms": "In2–O4", "group": "OH₂", "length_ang": 2.363, "bond_order": 0.24, "charge": -0.74, "hydrogen_bonds_accepted": 0, "angle_from_the_leaving_atom": 100}, {"atoms": "In2–O8", "group": "OH₂", "length_ang": 2.4, "bond_order": 0.22, "charge": -0.73, "hydrogen_bonds_accepted": 0, "angle_from_the_leaving_atom": 95}, {"atoms": "In2–O11", "group": "OH₂", "length_ang": 2.405, "bond_order": 0.22, "charge": -0.72, "hydrogen_bonds_accepted": 0, "angle_from_the_leaving_atom": 92}]}, {"point": "saddle 1", "what": "Between the two ends of its descents, P5–O6 forms, O6–O7 breaks, H20 moves from O8 to O9 and H21 moves from O9 to O7.", "unstable_mode_per_cm": "557i", "that_mode_mostly_changes": ["O6–O7", "P5–O6"], "free_energy_at_25_C_kJ_per_mol": {"ωB97M-V": 54.8, "PBE0-D3(BJ)": 40.8, "r²SCAN-D4": -3.7, "LC-ωPBE-D3(BJ)": 78.4, "ωB97M-V in C-PCM": 29.9}, "energy_without_thermal_terms_by_ωB97M-V_kJ_per_mol": -8.2, "centre": "In2", "centre's_charge": 1.38, "centre's_neighbours": [{"atoms": "In2–P5", "group": "PH₂(O), which leaves", "length_ang": 2.52, "bond_order": 0.82, "charge": -0.08}, {"atoms": "In2–O1", "group": "OH", "length_ang": 2.082, "bond_order": 0.52, "charge": -0.94, "hydrogen_bonds_accepted": 1, "angle_from_the_leaving_atom": 178}, {"atoms": "In2–O3", "group": "OH₂", "length_ang": 2.372, "bond_order": 0.23, "charge": -0.72, "hydrogen_bonds_accepted": 0, "angle_from_the_leaving_atom": 94}, {"atoms": "In2–O4", "group": "OH₂", "length_ang": 2.388, "bond_order": 0.22, "charge": -0.72, "hydrogen_bonds_accepted": 0, "angle_from_the_leaving_atom": 93}, {"atoms": "In2–O8", "group": "OH₂", "length_ang": 2.333, "bond_order": 0.25, "charge": -0.74, "hydrogen_bonds_accepted": 0, "angle_from_the_leaving_atom": 92}, {"atoms": "In2–O11", "group": "OH₂", "length_ang": 2.321, "bond_order": 0.26, "charge": -0.76, "hydrogen_bonds_accepted": 0, "angle_from_the_leaving_atom": 94}], "other_changing_bonds": [{"atoms": "P5–O6", "length_ang": 2.292, "bond_order": 0.31}, {"atoms": "O6–O7", "length_ang": 1.726, "bond_order": 0.72}]}, {"point": "intermediate 1", "what": "an intermediate with the bond whole, and no new group other than water on the metal, after the oxidant has split", "molecules": "InH₁₁PO₆⁺ + 3 H₂O", "free_energy_at_25_C_kJ_per_mol": {"ωB97M-V": -355.6, "PBE0-D3(BJ)": -346.5, "r²SCAN-D4": -364.2, "LC-ωPBE-D3(BJ)": -363.5, "ωB97M-V in C-PCM": -381.6}, "energy_without_thermal_terms_by_ωB97M-V_kJ_per_mol": -438.3, "centre": "In2", "centre's_charge": 1.45, "centre's_neighbours": [{"atoms": "In2–P5", "group": "PH₂(O), which leaves", "length_ang": 2.692, "bond_order": 0.52, "charge": 0.75}, {"atoms": "In2–O1", "group": "OH", "length_ang": 2.121, "bond_order": 0.47, "charge": -0.89, "hydrogen_bonds_accepted": 2, "angle_from_the_leaving_atom": 95}, {"atoms": "In2–O3", "group": "OH", "length_ang": 2.109, "bond_order": 0.49, "charge": -0.94, "hydrogen_bonds_accepted": 1, "angle_from_the_leaving_atom": 94}, {"atoms": "In2–O4", "group": "OH₂", "length_ang": 2.286, "bond_order": 0.28, "charge": -0.74, "hydrogen_bonds_accepted": 0, "angle_from_the_leaving_atom": 93}, {"atoms": "In2–O8", "group": "OH₂", "length_ang": 2.283, "bond_order": 0.27, "charge": -0.74, "hydrogen_bonds_accepted": 0, "angle_from_the_leaving_atom": 179}, {"atoms": "In2–O10", "group": "OH₂", "length_ang": 2.324, "bond_order": 0.25, "charge": -0.73, "hydrogen_bonds_accepted": 0, "angle_from_the_leaving_atom": 91}]}, {"point": "saddle 2", "what": "Between the two ends of its descents, In2–O6 forms.", "unstable_mode_per_cm": "92i", "that_mode_mostly_changes": ["In2–O6"], "free_energy_at_25_C_kJ_per_mol": {"ωB97M-V": -350.0, "PBE0-D3(BJ)": -344.7, "r²SCAN-D4": -358.1, "LC-ωPBE-D3(BJ)": -362.1, "ωB97M-V in C-PCM": -376.5}, "energy_without_thermal_terms_by_ωB97M-V_kJ_per_mol": -422.7, "centre": "In2", "centre's_charge": 1.43, "centre's_neighbours": [{"atoms": "In2–P5", "group": "PH₂(O), which leaves", "length_ang": 2.564, "bond_order": 0.63, "charge": 0.8}, {"atoms": "In2–O1", "group": "OH", "length_ang": 2.08, "bond_order": 0.53, "charge": -0.93, "hydrogen_bonds_accepted": 1, "angle_from_the_leaving_atom": 139}, {"atoms": "In2–O4", "group": "OH", "length_ang": 2.108, "bond_order": 0.47, "charge": -0.89, "hydrogen_bonds_accepted": 2, "angle_from_the_leaving_atom": 108}, {"atoms": "In2–O6", "group": "OH₂", "length_ang": 2.734, "bond_order": 0.11, "charge": -0.76, "hydrogen_bonds_accepted": 0, "angle_from_the_leaving_atom": 70}, {"atoms": "In2–O8", "group": "OH₂", "length_ang": 2.325, "bond_order": 0.26, "charge": -0.74, "hydrogen_bonds_accepted": 0, "angle_from_the_leaving_atom": 88}, {"atoms": "In2–O11", "group": "OH₂", "length_ang": 2.308, "bond_order": 0.27, "charge": -0.74, "hydrogen_bonds_accepted": 0, "angle_from_the_leaving_atom": 91}]}, {"point": "intermediate 2", "what": "an intermediate with the bond whole, after the oxidant has split", "molecules": "InH₁₁PO₆⁺ + 3 H₂O", "free_energy_at_25_C_kJ_per_mol": {"ωB97M-V": -355.1, "PBE0-D3(BJ)": -347.5, "r²SCAN-D4": -364.9, "LC-ωPBE-D3(BJ)": -364.4, "ωB97M-V in C-PCM": -381.8}, "energy_without_thermal_terms_by_ωB97M-V_kJ_per_mol": -433.4, "centre": "In2", "centre's_charge": 1.43, "centre's_neighbours": [{"atoms": "In2–P5", "group": "PH₂(O), which leaves", "length_ang": 2.622, "bond_order": 0.59, "charge": 0.78}, {"atoms": "In2–O1", "group": "OH", "length_ang": 2.123, "bond_order": 0.47, "charge": -0.9, "hydrogen_bonds_accepted": 2, "angle_from_the_leaving_atom": 158}, {"atoms": "In2–O4", "group": "OH", "length_ang": 2.103, "bond_order": 0.5, "charge": -0.93, "hydrogen_bonds_accepted": 1, "angle_from_the_leaving_atom": 100}, {"atoms": "In2–O6", "group": "OH₂", "length_ang": 2.401, "bond_order": 0.21, "charge": -0.73, "hydrogen_bonds_accepted": 0, "angle_from_the_leaving_atom": 76}, {"atoms": "In2–O8", "group": "OH₂", "length_ang": 2.299, "bond_order": 0.27, "charge": -0.74, "hydrogen_bonds_accepted": 0, "angle_from_the_leaving_atom": 88}, {"atoms": "In2–O11", "group": "OH₂", "length_ang": 2.33, "bond_order": 0.25, "charge": -0.73, "hydrogen_bonds_accepted": 0, "angle_from_the_leaving_atom": 91}]}, {"point": "saddle 3", "what": "Between the two ends of its descents, In2–O7 forms and In2–P5 breaks.", "unstable_mode_per_cm": "60i", "that_mode_mostly_changes": ["In2–P5"], "free_energy_at_25_C_kJ_per_mol": {"ωB97M-V": -336.0, "PBE0-D3(BJ)": -312.4, "r²SCAN-D4": -334.0, "LC-ωPBE-D3(BJ)": -332.9, "ωB97M-V in C-PCM": -365.9}, "energy_without_thermal_terms_by_ωB97M-V_kJ_per_mol": -409.4, "centre": "In2", "centre's_charge": 1.5, "centre's_neighbours": [{"atoms": "In2–P5", "group": "PH₂(O), which leaves", "length_ang": 3.11, "bond_order": 0.28, "charge": 0.63}, {"atoms": "In2–O1", "group": "OH₂", "length_ang": 2.41, "bond_order": 0.21, "charge": -0.73, "hydrogen_bonds_accepted": 0, "angle_from_the_leaving_atom": 70}, {"atoms": "In2–O3", "group": "OH", "length_ang": 2.073, "bond_order": 0.53, "charge": -0.92, "hydrogen_bonds_accepted": 1, "angle_from_the_leaving_atom": 74}, {"atoms": "In2–O4", "group": "OH₂", "length_ang": 2.304, "bond_order": 0.27, "charge": -0.73, "hydrogen_bonds_accepted": 0, "angle_from_the_leaving_atom": 141}, {"atoms": "In2–O6", "group": "OH₂", "length_ang": 2.347, "bond_order": 0.24, "charge": -0.73, "hydrogen_bonds_accepted": 0, "angle_from_the_leaving_atom": 141}, {"atoms": "In2–O7", "group": "OH₂", "length_ang": 2.435, "bond_order": 0.2, "charge": -0.72, "hydrogen_bonds_accepted": 0, "angle_from_the_leaving_atom": 71}, {"atoms": "In2–O11", "group": "OH", "length_ang": 2.055, "bond_order": 0.56, "charge": -0.92, "hydrogen_bonds_accepted": 1, "angle_from_the_leaving_atom": 95}]}, {"point": "the products' complex", "molecules": "InH₁₀O₆⁺ + H₃PO + 2 H₂O", "free_energy_at_25_C_kJ_per_mol": {"ωB97M-V": -373.1, "PBE0-D3(BJ)": -355.9, "r²SCAN-D4": -383.6, "LC-ωPBE-D3(BJ)": -383.7, "ωB97M-V in C-PCM": -396.4}, "energy_without_thermal_terms_by_ωB97M-V_kJ_per_mol": -443.3, "centre": "In2", "centre's_charge": 1.61, "centre's_neighbours": [{"atoms": "In2–P5", "group": "PH₃(O), which leaves", "length_ang": 4.407, "bond_order": 0, "charge": 1.27}, {"atoms": "In2–O1", "group": "OH₂", "length_ang": 2.256, "bond_order": 0.29, "charge": -0.74, "hydrogen_bonds_accepted": 0}, {"atoms": "In2–O3", "group": "OH₂", "length_ang": 2.272, "bond_order": 0.28, "charge": -0.73, "hydrogen_bonds_accepted": 0}, {"atoms": "In2–O4", "group": "OH", "length_ang": 2.084, "bond_order": 0.53, "charge": -0.94, "hydrogen_bonds_accepted": 1}, {"atoms": "In2–O6", "group": "OH₂", "length_ang": 2.31, "bond_order": 0.26, "charge": -0.71, "hydrogen_bonds_accepted": 0}, {"atoms": "In2–O7", "group": "OH", "length_ang": 2.08, "bond_order": 0.52, "charge": -0.94, "hydrogen_bonds_accepted": 1}, {"atoms": "In2–O8", "group": "OH₂", "length_ang": 2.292, "bond_order": 0.27, "charge": -0.74, "hydrogen_bonds_accepted": 0}]}], "barrier": {"at_25_C_kJ_per_mol": {"ωB97M-V": 109.8, "PBE0-D3(BJ)": 96.6, "r²SCAN-D4": 60.4, "LC-ωPBE-D3(BJ)": 126.1, "ωB97M-V in C-PCM": 105.9}, "range_over_the_methods_kJ_per_mol": 65.7, "that_range_as_percent_of_ωB97M-V's_barrier": 60, "by_ωB97M-V_it_runs": "from the reactants' complex to saddle 1", "its_parts_by_ωB97M-V_kJ_per_mol": {"energy_in_a_vacuum": 101.5, "the_continuum": 23.1, "zero_point_energy": -11.9, "thermal_enthalpy": 2.7, "minus_T_times_entropy": -5.7}, "the_same_rise_by_the_structures'_B3LYP-D4_kJ_per_mol": 79.8}, "rates": [{"celsius": 25, "barrier_by_ωB97M-V_kJ_per_mol": 109.8, "log10_of_the_rate_per_second_with_1_mol_per_L_of_etchant_with_its_parts_together": {"ωB97M-V": -6.4, "PBE0-D3(BJ)": -4.1, "r²SCAN-D4": 2.2, "LC-ωPBE-D3(BJ)": -9.3, "ωB97M-V in C-PCM": -5.8}}, {"celsius": 80, "barrier_by_ωB97M-V_kJ_per_mol": 108.8, "log10_of_the_rate_per_second_with_1_mol_per_L_of_etchant_with_its_parts_together": {"ωB97M-V": -3.2, "PBE0-D3(BJ)": -1.2, "r²SCAN-D4": 4.1, "LC-ωPBE-D3(BJ)": -5.6, "ωB97M-V in C-PCM": -2.6}}], "other_minima": [{"point": "intermediate 3", "what": "an intermediate with the bond whole, and a new group other than water on the metal", "molecules": "InH₉PO₅⁺ + 4 H₂O", "free_energy_at_25_C_kJ_per_mol": {"ωB97M-V": -54.6, "PBE0-D3(BJ)": -55.8, "r²SCAN-D4": -64.1, "LC-ωPBE-D3(BJ)": -46.6, "ωB97M-V in C-PCM": -76.0}, "energy_without_thermal_terms_by_ωB97M-V_kJ_per_mol": -134.5, "centre": "In2", "centre's_charge": 1.35, "centre's_neighbours": [{"atoms": "In2–P5", "group": "PH₂, which leaves", "length_ang": 2.496, "bond_order": 0.95, "charge": -0.23}, {"atoms": "In2–O1", "group": "OH₂", "length_ang": 2.339, "bond_order": 0.25, "charge": -0.74, "hydrogen_bonds_accepted": 0, "angle_from_the_leaving_atom": 101}, {"atoms": "In2–O3", "group": "OH₂", "length_ang": 2.337, "bond_order": 0.26, "charge": -0.75, "hydrogen_bonds_accepted": 0, "angle_from_the_leaving_atom": 101}, {"atoms": "In2–O4", "group": "OH₂", "length_ang": 2.218, "bond_order": 0.34, "charge": -0.74, "hydrogen_bonds_accepted": 0, "angle_from_the_leaving_atom": 118}, {"atoms": "In2–O6", "group": "O(O)", "length_ang": 2.147, "bond_order": 0.44, "charge": -0.56, "hydrogen_bonds_accepted": 1, "angle_from_the_leaving_atom": 136}]}, {"point": "intermediate 4", "what": "an intermediate with the bond whole, and a new group other than water on the metal", "molecules": "InH₉PO₅⁺ + 4 H₂O", "free_energy_at_25_C_kJ_per_mol": {"ωB97M-V": -45.4, "PBE0-D3(BJ)": -44.4, "r²SCAN-D4": -51.9, "LC-ωPBE-D3(BJ)": -36.3, "ωB97M-V in C-PCM": -60.1}, "energy_without_thermal_terms_by_ωB97M-V_kJ_per_mol": -127.9, "centre": "In2", "centre's_charge": 1.34, "centre's_neighbours": [{"atoms": "In2–P5", "group": "PH₂, which leaves", "length_ang": 2.49, "bond_order": 0.97, "charge": -0.21}, {"atoms": "In2–O1", "group": "OH", "length_ang": 2.098, "bond_order": 0.48, "charge": -0.9, "hydrogen_bonds_accepted": 2, "angle_from_the_leaving_atom": 138}, {"atoms": "In2–O3", "group": "OH₂", "length_ang": 2.297, "bond_order": 0.28, "charge": -0.75, "hydrogen_bonds_accepted": 0, "angle_from_the_leaving_atom": 108}, {"atoms": "In2–O4", "group": "OH₂", "length_ang": 2.229, "bond_order": 0.33, "charge": -0.74, "hydrogen_bonds_accepted": 0, "angle_from_the_leaving_atom": 115}, {"atoms": "In2–O6", "group": "OH(O)", "length_ang": 2.545, "bond_order": 0.18, "charge": -0.4, "hydrogen_bonds_accepted": 0, "angle_from_the_leaving_atom": 96}]}], "net_reaction": {"about": "That bond's reaction with the neutral reagent, between separate molecules in the continuum with no explicit water, each at 1 mol/L but for water, which is pure. The path's own products may differ from these, as by taking up water. Against eight measured equilibria, ωB97M-V's net reactions are 28 kJ/mol (109%) too favourable for the four in which HF replaces a borate's OH, and 6 (47%) off on average for the rest.", "smiles": "OO + [OH][In]([OH])(<-[OH2])[PH2] >> O + [OH][In]([OH])(<-[OH2])[O]P", "free_energy_at_25_C_kJ_per_mol": {"ωB97M-V": -296.6, "PBE0-D3(BJ)": -282.3, "r²SCAN-D4": -287.9, "LC-ωPBE-D3(BJ)": -300.1, "CCSD(T)": -305.8, "ωB97M-V in C-PCM": -290.0}, "energy_without_thermal_terms_by_ωB97M-V_kJ_per_mol": -312.1}, "other_saddles_or_held_points": {"about": "These are the structures' own B3LYP-D4 energies, with no thermal terms, above the reactants' complex. None is on the paths above.", "list": [{"between": ["an intermediate with the bond whole, and no new group other than water on the metal, after the oxidant has split", "an intermediate with the bond whole, after the oxidant has split"], "is_a_saddle": true, "energy_kJ_per_mol": -307.9, "changing_bonds_ang": ["In–O 2.68"]}, {"between": ["an intermediate with the bond whole, after the oxidant has split", "an intermediate with the bond whole, after the oxidant has split"], "is_a_saddle": true, "energy_kJ_per_mol": -306.7, "changing_bonds_ang": ["In–O 2.95"]}, {"between": ["intermediate 1", "an intermediate with the bond whole, and no new group other than water on the metal, after the oxidant has split"], "is_a_saddle": true, "energy_kJ_per_mol": -291.5, "changing_bonds_ang": ["O–H 1.36", "O–H 1.19", "O–H 1.10", "O–H 1.22"]}, {"between": ["intermediate 2", "an intermediate with the bond whole, after the oxidant has split"], "is_a_saddle": true, "energy_kJ_per_mol": -290.2, "changing_bonds_ang": ["In–O 2.70"]}, {"between": ["the products' complex", "an intermediate with the bond whole, after the oxidant has split"], "is_a_saddle": true, "energy_kJ_per_mol": -264.7, "changing_bonds_ang": ["In–P 3.27"]}, {"between": ["the reactants' complex", "intermediate 4"], "is_a_saddle": true, "energy_kJ_per_mol": 15.9, "changing_bonds_ang": ["In–O 2.96"]}, {"between": ["intermediate 4", "intermediate 3"], "is_a_saddle": true, "energy_kJ_per_mol": 39.3, "changing_bonds_ang": ["O–H 1.43", "O–H 1.39", "O–H 1.06", "O–H 1.23", "O–H 1.08", "O–H 1.20"]}, {"between": ["the reactants' complex", "intermediate 3"], "is_a_saddle": true, "energy_kJ_per_mol": 55.5, "changing_bonds_ang": ["In–O 2.78", "O–H 1.05", "O–H 1.47"]}, {"between": ["the reactants' complex", "an intermediate with the bond whole, and no new group other than water on the metal, after the oxidant has split"], "is_a_saddle": true, "energy_kJ_per_mol": 95.3, "changing_bonds_ang": ["P–O 2.28", "O–O 1.76"]}, {"between": ["the reactants' complex", "the products' complex"], "is_a_saddle": true, "energy_kJ_per_mol": 98.7, "changing_bonds_ang": ["In–P 2.62", "In–O 2.29", "P–O 2.65", "O–O 1.81"]}, {"between": ["the products' complex", "intermediate 3"], "is_a_saddle": true, "energy_kJ_per_mol": 104.1, "changing_bonds_ang": ["In–P 2.65", "P–O 2.53", "O–O 1.87"]}]}, "starts_in_the_search": 12500, "series": ["In(OH)₂(H₂O) bound to an element of group V, in which what changes is the group that leaves", "M(OH)₂(H₂O)–PH₂, in which what changes is the element M", "In(OH)₂(H₂O)–PH₂ with each etchant"], "structures_ang": {"the separate cluster": ["O -0.096 2.036 -0.997", "In -0.152 0.070 -0.342", "O -2.199 -0.235 -0.430", "O -0.206 0.541 1.936", "P 1.709 -1.598 -0.503", "H 0.818 2.290 -1.194", "H -2.398 -1.174 -0.298", "H -0.864 1.218 2.169", "H 0.638 0.872 2.288", "H 0.824 -2.685 -0.745", "H 1.926 -1.335 -1.884"], "the reactants' complex": ["O 0.903 0.734 -0.514", "In -0.900 0.921 0.567", "O -1.198 -1.312 0.044", "O 0.399 0.115 2.369", "P -3.060 1.378 1.761", "O -0.082 -1.668 -2.359", "O 0.292 -0.339 -2.780", "O -1.755 1.359 -1.632", "O 2.287 -1.102 0.740", "O 2.218 -2.697 -1.516", "O -0.171 3.196 0.854", "H 1.880 -0.352 0.208", "H -2.136 -1.560 0.030", "H -0.112 -0.447 2.974", "H 1.115 -0.456 2.000", "H -2.415 1.949 2.893", "H -3.112 0.074 2.326", "H 0.795 -2.100 -2.122", "H 0.603 0.097 -1.910", "H -0.845 -1.505 -0.870", "H -2.695 1.133 -1.728", "H -1.275 0.779 -2.261", "H 3.192 -0.822 0.946", "H 1.342 1.587 -0.647", "H 2.305 -2.229 -0.649", "H -0.521 3.590 1.671", "H 2.155 -3.639 -1.297", "H 0.792 3.316 0.904"], "saddle 1": ["O 1.084 0.441 2.306", "In 0.861 -0.425 0.426", "O 0.734 -2.486 1.593", "O 3.248 -0.360 0.379", "P 0.697 -1.495 -1.849", "O -1.009 -0.403 -2.922", "O -2.219 0.697 -3.476", "O 0.791 1.728 -0.469", "O -1.826 1.868 -1.099", "O -1.365 0.431 3.297", "O -1.438 -0.211 0.661", "H -0.392 0.483 3.053", "H 0.300 -3.193 1.086", "H 3.643 -1.080 -0.140", "H 3.655 -0.423 1.260", "H 1.746 -0.833 -2.525", "H 1.344 -2.750 -1.685", "H -1.655 -1.081 -2.645", "H -1.693 1.090 -4.193", "H -0.149 1.920 -0.736", "H -2.021 1.532 -2.018", "H 1.022 2.403 0.189", "H 1.759 -0.028 2.818", "H -2.375 2.655 -0.966", "H 0.227 -2.415 2.420", "H -1.618 1.331 3.549", "H -1.734 0.538 0.088", "H -1.617 0.064 1.597"], "intermediate 1": ["O 1.739 -0.737 -0.048", "In -0.291 -0.125 0.018", "O -2.305 0.360 0.416", "O -0.856 -1.734 -1.504", "P -0.009 1.773 -1.869", "O -0.725 3.171 -1.507", "O 2.076 -1.903 2.307", "O -0.503 -1.711 1.646", "O 1.573 -2.795 -1.726", "O 0.206 1.410 1.691", "O -1.923 2.901 0.791", "H 2.310 0.001 -0.311", "H -2.849 0.147 -0.358", "H -1.506 -2.368 -1.159", "H -0.029 -2.261 -1.708", "H 1.316 2.132 -2.188", "H -0.489 1.450 -3.154", "H 0.387 -1.892 2.060", "H 2.133 -1.463 1.410", "H -2.266 1.955 0.665", "H 1.807 -2.022 -1.134", "H -1.097 -1.441 2.365", "H 2.486 -2.774 2.198", "H 2.024 -2.627 -2.567", "H 1.098 1.786 1.614", "H -0.420 2.164 1.602", "H -1.220 3.148 -0.623", "H -2.666 3.456 1.072"], "saddle 2": ["O -2.003 0.998 0.612", "In -0.264 0.122 -0.118", "O -1.428 3.584 0.592", "O 1.170 -0.250 1.381", "P 0.660 -0.788 -2.330", "O -1.948 0.756 -2.177", "O 0.172 -2.398 2.598", "O -1.124 -1.998 0.295", "O 2.049 -1.562 -2.254", "O 3.024 -1.605 0.089", "O 0.554 2.231 -0.577", "H -1.709 1.596 -2.600", "H -1.243 3.939 1.475", "H 2.364 -1.084 0.645", "H 1.467 0.567 1.810", "H -0.244 -1.659 -2.962", "H 0.818 0.223 -3.295", "H -0.321 -2.194 3.408", "H 0.613 -1.544 2.330", "H -0.785 -2.274 1.193", "H -0.053 2.893 -0.137", "H -2.511 1.010 -1.421", "H 2.462 -1.609 -1.302", "H -1.765 2.653 0.741", "H -2.093 -2.003 0.355", "H 3.026 -2.502 0.460", "H -2.325 0.522 1.392", "H 1.438 2.376 -0.203"], "intermediate 2": ["O -1.327 0.848 1.416", "In 0.156 -0.062 0.200", "O -1.462 3.051 -0.052", "O 1.450 -0.851 1.659", "P 1.416 -0.775 -1.986", "O -1.248 0.751 -1.569", "O -3.234 -0.993 1.331", "O -1.147 -1.943 -0.017", "O 2.786 -1.583 -1.857", "O 3.581 -1.796 0.540", "O 1.080 2.074 0.071", "H -1.528 1.655 -1.300", "H -1.987 3.822 0.207", "H 2.777 -1.434 1.049", "H 1.601 -0.207 2.367", "H 0.602 -1.552 -2.833", "H 1.692 0.325 -2.822", "H -2.623 -0.203 1.426", "H -3.974 -0.688 0.784", "H -0.759 -2.719 0.420", "H 1.668 2.226 -0.687", "H -2.066 0.237 -1.661", "H 3.130 -1.699 -0.883", "H -1.574 2.356 0.657", "H -2.011 -1.758 0.453", "H 3.672 -2.723 0.812", "H -0.991 0.948 2.320", "H 0.319 2.693 -0.043"], "saddle 3": ["O 2.385 0.634 0.424", "In 0.240 -0.230 -0.254", "O 1.266 -1.950 -0.787", "O -1.710 -1.310 0.330", "P 1.909 0.527 -2.767", "O 0.496 -0.586 2.051", "O -1.153 -0.512 -2.232", "O -2.127 2.257 2.048", "O 2.488 -1.008 -2.900", "O -2.083 -0.306 2.797", "O -0.581 1.639 -0.017", "H 2.410 0.566 1.393", "H 3.137 0.100 0.117", "H -2.051 -1.020 1.215", "H 0.863 -1.465 2.244", "H 3.097 1.291 -2.892", "H 1.439 0.775 -4.082", "H -2.406 -1.120 -0.321", "H -0.839 -1.206 -2.836", "H -1.508 2.078 1.279", "H -1.635 2.846 2.641", "H 0.628 -2.643 -1.017", "H 0.067 2.317 -0.262", "H -0.378 -0.548 2.518", "H -2.196 0.675 2.655", "H -2.617 -0.556 3.566", "H -1.227 0.287 -2.779", "H 2.086 -1.530 -2.133"], "the products' complex": ["O 0.702 -0.452 -2.174", "In 0.683 0.563 -0.160", "O -1.477 -0.085 0.122", "O 0.082 2.319 -1.108", "P -1.696 -3.043 -1.028", "O 2.889 1.208 -0.387", "O 1.287 -1.191 0.780", "O 0.672 1.636 1.865", "O -0.855 -2.555 -2.184", "O -2.556 2.128 -0.879", "O 1.072 -0.549 3.336", "H 0.408 0.134 -2.890", "H -1.709 -0.313 1.036", "H 0.480 3.086 -0.669", "H 3.065 1.740 -1.181", "H -2.937 -2.399 -0.895", "H -2.021 -4.407 -1.131", "H 0.090 -1.251 -2.193", "H 2.166 -1.455 0.469", "H -0.164 2.093 2.056", "H 0.788 0.944 2.577", "H -2.064 0.679 -0.147", "H 1.243 -0.924 2.420", "H 3.515 0.465 -0.427", "H -1.587 2.363 -0.990", "H -2.911 2.770 -0.246", "H -1.089 -2.918 0.231", "H 1.923 -0.587 3.799"], "intermediate 3": ["O 0.791 2.428 -1.217", "In -1.083 1.372 -0.299", "O -2.325 -0.338 0.697", "O 0.289 1.134 1.427", "P -2.719 3.257 -0.263", "O -0.536 -0.159 -1.700", "O -1.482 -1.261 -1.714", "O -0.474 -1.191 2.493", "O 2.629 0.950 0.084", "O 1.714 -1.350 -0.970", "O 1.103 -2.920 1.184", "H 0.817 2.365 -2.186", "H -2.305 -0.986 -0.042", "H 0.090 0.297 1.932", "H 1.231 1.065 1.123", "H -3.771 2.440 -0.761", "H -2.327 3.717 -1.550", "H 0.867 -0.920 -1.297", "H -2.049 -1.047 -2.476", "H -1.785 -0.747 1.420", "H -0.539 -1.396 3.438", "H 0.098 -1.895 2.077", "H 3.568 1.040 0.308", "H 1.614 1.984 -0.887", "H 2.500 0.050 -0.313", "H 2.121 -1.767 -1.744", "H 1.330 -2.416 0.361", "H 0.633 -3.710 0.876"], "intermediate 4": ["O -1.154 0.255 -0.652", "In -0.574 -0.348 1.272", "O 0.416 1.710 1.516", "O 1.495 -1.131 1.000", "P -1.649 -0.967 3.431", "O -1.188 -2.482 0.027", "O -2.171 -2.113 -0.964", "O 1.007 0.027 -2.162", "O 1.131 -2.542 -1.285", "O -1.499 3.070 0.111", "O 2.508 1.092 -0.145", "H -1.474 1.175 -0.599", "H -0.208 2.339 1.071", "H 1.513 -1.790 0.260", "H 2.067 -0.386 0.679", "H -2.895 -1.238 2.801", "H -1.978 0.384 3.731", "H -2.265 3.391 0.615", "H -1.990 -1.127 -1.034", "H 0.857 0.346 -3.064", "H 1.618 -3.220 -1.776", "H 0.147 0.172 -1.661", "H -0.377 -2.675 -0.522", "H 1.159 -1.706 -1.816", "H -1.242 3.816 -0.454", "H 1.227 1.704 0.952", "H 3.408 1.406 -0.319", "H 2.112 0.838 -1.015"]}, "run_times": ["search by a learned potential (OrbMol-v2) plus a model of solvation, 3 runs (28 atoms): 398 to 626 s each on 32 vCPUs (AMD EPYC).", "convergence of saddles, with the descents to their ends, by B3LYP-D4 in C-PCM water, in PySCF, 25 runs (28 atoms): 77 to 3,890 s each on 8 vCPUs (AMD EPYC, Intel Xeon).", "relaxation of the lowest candidates by B3LYP-D4 in C-PCM water, in PySCF, 13 runs (28 atoms): 156 to 710 s each on 8 vCPUs (AMD EPYC, Intel Xeon).", "vibrations by B3LYP-D4 in C-PCM water, in PySCF, 16 runs (28 atoms): 475 to 1,334 s each on 32 vCPUs (AMD EPYC, Intel Xeon).", "def2-TZVPD single points in PySCF, in four functionals in SMD water, and in ωB97M-V also in C-PCM and a vacuum, 29 runs (3 to 28 atoms): 18 to 1,489 s each on 4 vCPUs (AMD EPYC, Intel Xeon).", "search by a learned potential (OrbMol-v2) plus a model of solvation, 6 runs (11 to 28 atoms): 74 to 3,034 s each on 16 vCPUs (AMD EPYC, Intel Xeon).", "relaxation of the lowest candidates by B3LYP-D4 in C-PCM water, in PySCF, 9 runs (3 to 17 atoms): 17 to 216 s each on 4 vCPUs (AMD EPYC).", "vibrations by B3LYP-D4 in C-PCM water, in PySCF, 4 runs (3 to 12 atoms): 7 to 269 s each on 4 vCPUs (AMD EPYC).", "vibrations by B3LYP-D4 in C-PCM water, in PySCF (17 atoms): 222 s on 16 vCPUs (AMD EPYC).", "search by a learned potential (OrbMol-v2) plus a model of solvation, 2 runs (3 to 4 atoms): 10 to 60 s each on 4 vCPUs (AMD EPYC)."]}